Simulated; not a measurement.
{"formula": "Ba2Pd5Ag5", "space_group": "Pmmm", "property": "Bader charges", "method": {"name": "r²SCAN, with Bader's analysis of the density", "program": "our DFT code", "known_error": "In our tests on over 100 crystals, our DFT code's and VASP's mean charges of an element differed by 0.01 e in the median, and by about 0.3 e at most, in perchlorates, where our DFT code's match a calculation with all the electrons."}, "notes": ["A Bader charge is not an oxidation state: in a salt it's usually smaller, and in an alloy it also counts how the atoms share the space.", "Our own script averages the atoms' charges, and gives any maximum of the density on a bond between two like atoms of a non-metal or metalloid to those atoms.", "Electrons between the atoms, as in an electride, count as an atom's unless the density has a maximum there."], "structure": {"cell": {"a": 4.43, "b": 5.708, "c": 9.849}, "sites": [["Ba", "1a", 0, 0, 0], ["Ba", "1g", 0, 0.5, 0.5], ["Pd", "1d", 0.5, 0, 0.5], ["Pd", "4v", 0.5, 0.2484, 0.2501], ["Ag", "1f", 0.5, 0.5, 0], ["Ag", "2q", 0, 0, 0.3334], ["Ag", "2r", 0, 0.5, 0.173]], "relaxed_in": "r²SCAN", "starting_structure": "a calculated one from the Alexandria database"}, "values": {"mean_charges_e": {"Ba": 1.34, "Pd": -0.41, "Ag": -0.13}, "mean_basin_volumes_Å3": {"Ba": 25.2, "Pd": 20.8, "Ag": 18.9}}, "ground_state": {"method": "r²SCAN", "program": "our DFT code", "energy_above_hull_meV_per_atom": 2, "magnetic_order": "none"}, "run_times": {"this_property": ["Our DFT code, r²SCAN single point with Bader charges (12 atoms, 360 k-points): 17 s on 16 vCPUs (AMD EPYC)."]}}